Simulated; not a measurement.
{"formula": "Mg14ZnNiO16", "space_group": "Pmmm", "property": "shifts of the vibrations at Γ with pressure", "method": {"name": "harmonic modes at Γ, from force constants by displacements in r²SCAN+U, in cells with 2% less and more volume, with the shape and atoms relaxed, in the same magnetic order", "program": "The DFT code, with our own scripts for the modes and their slopes", "known_error": "We haven't tested a magnet's slopes against measurement, but in 14 insulators without moments, half of 62 measured slopes, all under 10 cm⁻¹ per GPa, were met within 0.4."}, "notes": ["A Grüneisen parameter is −d ln ν/d ln V, and a slope is that times the frequency over the bulk modulus, both at zero pressure and 0 K.", "In our tests, two codes' Grüneisen parameters differed by up to 0.15 for lines above 170 cm⁻¹, and mostly by up to 0.4 for those from 90 to 150, and none under 90 was compared. For a line near 90 cm⁻¹ that pressure softens fast, they were −5.9 and −4.4.", "Polar modes are taken at their transverse frequencies.", "The remaining notes are on the crystal's structure and ground state.", "In our tests on oxides of divalent Mn or Ni, the gap in r²SCAN with a U was mostly too narrow, by up to 1.8 eV.", "r²SCAN+U can choose the wrong magnetic order, or give one to a crystal that really has none."], "structure": {"cell": {"a": 4.207, "b": 8.412, "c": 8.417}, "sites": [["Mg", "1a", 0, 0, 0], ["Mg", "1c", 0, 0, 0.5], ["Mg", "2o", 0.5, 0.2503, 0], ["Mg", "2p", 0.5, 0.2512, 0.5], ["Mg", "2s", 0.5, 0, 0.2501], ["Mg", "2t", 0.5, 0.5, 0.2511], ["Mg", "4u", 0, 0.2508, 0.2505], ["Zn", "1e", 0, 0.5, 0], ["Ni", "1g", 0, 0.5, 0.5], ["O", "1b", 0.5, 0, 0], ["O", "1d", 0.5, 0, 0.5], ["O", "1f", 0.5, 0.5, 0], ["O", "1h", 0.5, 0.5, 0.5], ["O", "2m", 0, 0.2473, 0], ["O", "2n", 0, 0.2487, 0.5], ["O", "2q", 0, 0, 0.2503], ["O", "2r", 0, 0.5, 0.2519], ["O", "4v", 0.5, 0.2508, 0.25]], "relaxed_in": "r²SCAN+U (U = 2.4 eV on Ni)", "starting_structure": "a calculated one from the Materials Project"}, "values": {"highest_mode_slope_cm-1_per_GPa": 3.3, "highest_mode_gruneisen_parameter": 0.89, "least_gruneisen_parameter_of_modes_from_50_cm-1": 0.45, "modes": [{"frequency_cm-1": 159, "symmetry": "B3u", "allowed_in": "infrared", "gruneisen_parameter": 1.0, "slope_cm-1_per_GPa": 0.9, "kinetic_energy_and_motion": "Zn 75%"}, {"frequency_cm-1": 165, "symmetry": "B2u", "allowed_in": "infrared", "gruneisen_parameter": 1.2, "slope_cm-1_per_GPa": 1.2, "kinetic_energy_and_motion": "Zn 64%, Ni 17%"}, {"frequency_cm-1": 169, "symmetry": "B1u", "allowed_in": "infrared", "gruneisen_parameter": 1.1, "slope_cm-1_per_GPa": 1.1, "kinetic_energy_and_motion": "Zn 64%, Mg 20%"}, {"frequency_cm-1": 185, "symmetry": "B3u", "allowed_in": "infrared", "gruneisen_parameter": 0.55, "slope_cm-1_per_GPa": 0.6, "kinetic_energy_and_motion": "Ni 58%, Mg 24%, O 17%"}, {"frequency_cm-1": 212, "symmetry": "B1u", "allowed_in": "infrared", "gruneisen_parameter": 1.73, "slope_cm-1_per_GPa": 2.1, "kinetic_energy_and_motion": "Ni 52%, Mg 21%, Zn 17%"}, {"frequency_cm-1": 214, "symmetry": "B2g", "allowed_in": "Raman", "gruneisen_parameter": 0.45, "slope_cm-1_per_GPa": 0.6, "kinetic_energy_and_motion": "Mg 72%, O 28%"}, {"frequency_cm-1": 214, "symmetry": "B3g", "allowed_in": "Raman", "gruneisen_parameter": 0.45, "slope_cm-1_per_GPa": 0.6, "kinetic_energy_and_motion": "Mg 72%, O 28%"}, {"frequency_cm-1": 214, "symmetry": "B2u", "allowed_in": "infrared", "gruneisen_parameter": 1.1, "slope_cm-1_per_GPa": 1.4, "kinetic_energy_and_motion": "Ni 46%, Mg 22%, Zn 18%"}, {"frequency_cm-1": 215, "symmetry": "B1g", "allowed_in": "Raman", "gruneisen_parameter": 0.46, "slope_cm-1_per_GPa": 0.6, "kinetic_energy_and_motion": "Mg 72%, O 28%"}, {"frequency_cm-1": 215, "symmetry": "B3g", "allowed_in": "Raman", "gruneisen_parameter": 0.46, "slope_cm-1_per_GPa": 0.6, "kinetic_energy_and_motion": "Mg 72%, O 28%"}, {"frequency_cm-1": 245, "symmetry": "B2u", "allowed_in": "infrared", "gruneisen_parameter": 1.72, "slope_cm-1_per_GPa": 2.5, "kinetic_energy_and_motion": "Mg 69%, O 16%, Ni 15%"}, {"frequency_cm-1": 253, "symmetry": "B3u", "allowed_in": "infrared", "gruneisen_parameter": 0.78, "slope_cm-1_per_GPa": 1.2, "kinetic_energy_and_motion": "Mg 67%, O 23%"}, {"frequency_cm-1": 260, "symmetry": "B1u", "allowed_in": "infrared", "gruneisen_parameter": 0.8, "slope_cm-1_per_GPa": 1.2, "kinetic_energy_and_motion": "Mg 65%, O 18%"}, {"frequency_cm-1": 263, "symmetry": "Ag", "allowed_in": "Raman", "gruneisen_parameter": 2.49, "slope_cm-1_per_GPa": 3.8, "kinetic_energy_and_motion": "Mg 92%"}, {"frequency_cm-1": 264, "symmetry": "B3u", "allowed_in": "infrared", "gruneisen_parameter": 0.76, "slope_cm-1_per_GPa": 1.2, "kinetic_energy_and_motion": "Mg 63%, Ni 19%, O 17%"}, {"frequency_cm-1": 267, "symmetry": "B3g", "allowed_in": "Raman", "gruneisen_parameter": 2.41, "slope_cm-1_per_GPa": 3.8, "kinetic_energy_and_motion": "Mg 92%"}, {"frequency_cm-1": 287, "symmetry": "B2u", "allowed_in": "infrared", "gruneisen_parameter": 0.68, "slope_cm-1_per_GPa": 1.1, "kinetic_energy_and_motion": "Mg 83%, O 17%"}, {"frequency_cm-1": 287, "symmetry": "B1u", "allowed_in": "infrared", "gruneisen_parameter": 0.68, "slope_cm-1_per_GPa": 1.1, "kinetic_energy_and_motion": "Mg 84%, O 16%"}, {"frequency_cm-1": 287, "symmetry": "B3u", "allowed_in": "infrared", "gruneisen_parameter": 0.68, "slope_cm-1_per_GPa": 1.1, "kinetic_energy_and_motion": "Mg 84%, O 16%"}, {"frequency_cm-1": 295, "symmetry": "B1u", "allowed_in": "infrared", "gruneisen_parameter": 2.12, "slope_cm-1_per_GPa": 3.7, "kinetic_energy_and_motion": "Mg 76%"}, {"frequency_cm-1": 312, "symmetry": "B2u", "allowed_in": "infrared", "gruneisen_parameter": 1.4, "slope_cm-1_per_GPa": 2.6, "kinetic_energy_and_motion": "Mg 72%, O 24%"}, {"frequency_cm-1": 316, "symmetry": "B1g", "allowed_in": "Raman", "gruneisen_parameter": 0.79, "slope_cm-1_per_GPa": 1.5, "kinetic_energy_and_motion": "Mg 88%"}, {"frequency_cm-1": 317, "symmetry": "B2g", "allowed_in": "Raman", "gruneisen_parameter": 0.78, "slope_cm-1_per_GPa": 1.5, "kinetic_energy_and_motion": "Mg 88%"}, {"frequency_cm-1": 323, "symmetry": "Ag", "allowed_in": "Raman", "gruneisen_parameter": 2.29, "slope_cm-1_per_GPa": 4.3, "kinetic_energy_and_motion": "Mg 71%, O 29%"}, {"frequency_cm-1": 325, "symmetry": "Au", "allowed_in": "neither Raman nor infrared", "gruneisen_parameter": 0.89, "slope_cm-1_per_GPa": 1.7, "kinetic_energy_and_motion": "Mg 91%"}, {"frequency_cm-1": 327, "symmetry": "Ag", "allowed_in": "Raman", "gruneisen_parameter": 2.24, "slope_cm-1_per_GPa": 4.3, "kinetic_energy_and_motion": "Mg 72%, O 28%"}, {"frequency_cm-1": 330, "symmetry": "B2u", "allowed_in": "infrared", "gruneisen_parameter": 1.54, "slope_cm-1_per_GPa": 3.0, "kinetic_energy_and_motion": "Mg 65%, O 26%"}, {"frequency_cm-1": 334, "symmetry": "B1u", "allowed_in": "infrared", "gruneisen_parameter": 1.92, "slope_cm-1_per_GPa": 3.8, "kinetic_energy_and_motion": "Mg 77%, O 22%"}, {"frequency_cm-1": 337, "symmetry": "B2u", "allowed_in": "infrared", "gruneisen_parameter": 1.76, "slope_cm-1_per_GPa": 3.5, "kinetic_energy_and_motion": "Mg 85%"}, {"frequency_cm-1": 341, "symmetry": "Ag", "allowed_in": "Raman", "gruneisen_parameter": 1.62, "slope_cm-1_per_GPa": 3.2, "kinetic_energy_and_motion": "Mg 94%"}, {"frequency_cm-1": 344, "symmetry": "Ag", "allowed_in": "Raman", "gruneisen_parameter": 1.54, "slope_cm-1_per_GPa": 3.1, "kinetic_energy_and_motion": "Mg 100%"}, {"frequency_cm-1": 344, "symmetry": "B3u", "allowed_in": "infrared", "gruneisen_parameter": 1.18, "slope_cm-1_per_GPa": 2.4, "kinetic_energy_and_motion": "Mg 79%"}, {"frequency_cm-1": 346, "symmetry": "B1u", "allowed_in": "infrared", "gruneisen_parameter": 1.19, "slope_cm-1_per_GPa": 2.4, "kinetic_energy_and_motion": "Mg 80%"}, {"frequency_cm-1": 361, "symmetry": "B3u", "allowed_in": "infrared", "gruneisen_parameter": 1.17, "slope_cm-1_per_GPa": 2.5, "kinetic_energy_and_motion": "Mg 92%"}, {"frequency_cm-1": 363, "symmetry": "Ag", "allowed_in": "Raman", "gruneisen_parameter": 2.0, "slope_cm-1_per_GPa": 4.2, "kinetic_energy_and_motion": "O 86%"}, {"frequency_cm-1": 368, "symmetry": "B1u", "allowed_in": "infrared", "gruneisen_parameter": 1.83, "slope_cm-1_per_GPa": 4.0, "kinetic_energy_and_motion": "O 84%, Mg 16%; stretches Mg–O"}, {"frequency_cm-1": 370, "symmetry": "B3g", "allowed_in": "Raman", "gruneisen_parameter": 1.7, "slope_cm-1_per_GPa": 3.7, "kinetic_energy_and_motion": "O 70%, Mg 30%"}, {"frequency_cm-1": 376, "symmetry": "B2u", "allowed_in": "infrared", "gruneisen_parameter": 1.71, "slope_cm-1_per_GPa": 3.8, "kinetic_energy_and_motion": "O 78%, Mg 21%; stretches Mg–O"}, {"frequency_cm-1": 376, "symmetry": "B3g", "allowed_in": "Raman", "gruneisen_parameter": 1.27, "slope_cm-1_per_GPa": 2.8, "kinetic_energy_and_motion": "Mg 98%"}, {"frequency_cm-1": 377, "symmetry": "B1g", "allowed_in": "Raman", "gruneisen_parameter": 1.25, "slope_cm-1_per_GPa": 2.8, "kinetic_energy_and_motion": "Mg 99%"}, {"frequency_cm-1": 377, "symmetry": "B2g", "allowed_in": "Raman", "gruneisen_parameter": 1.26, "slope_cm-1_per_GPa": 2.8, "kinetic_energy_and_motion": "Mg 99%"}, {"frequency_cm-1": 379, "symmetry": "B3g", "allowed_in": "Raman", "gruneisen_parameter": 1.35, "slope_cm-1_per_GPa": 3.0, "kinetic_energy_and_motion": "Mg 76%, O 24%"}, {"frequency_cm-1": 391, "symmetry": "B3u", "allowed_in": "infrared", "gruneisen_parameter": 2.25, "slope_cm-1_per_GPa": 5.2, "kinetic_energy_and_motion": "O 55%, Mg 44%; stretches Mg–O"}, {"frequency_cm-1": 393, "symmetry": "B1u", "allowed_in": "infrared", "gruneisen_parameter": 2.25, "slope_cm-1_per_GPa": 5.2, "kinetic_energy_and_motion": "O 57%, Mg 41%; stretches Mg–O"}, {"frequency_cm-1": 397, "symmetry": "B2u", "allowed_in": "infrared", "gruneisen_parameter": 2.06, "slope_cm-1_per_GPa": 4.8, "kinetic_energy_and_motion": "Mg 53%, O 46%; stretches Mg–O"}, {"frequency_cm-1": 398, "symmetry": "B1u", "allowed_in": "infrared", "gruneisen_parameter": 1.5, "slope_cm-1_per_GPa": 3.5, "kinetic_energy_and_motion": "Mg 75%, O 23%"}, {"frequency_cm-1": 402, "symmetry": "B2u", "allowed_in": "infrared", "gruneisen_parameter": 1.79, "slope_cm-1_per_GPa": 4.2, "kinetic_energy_and_motion": "Mg 60%, O 39%; stretches Mg–O"}, {"frequency_cm-1": 412, "symmetry": "B3u", "allowed_in": "infrared", "gruneisen_parameter": 2.17, "slope_cm-1_per_GPa": 5.2, "kinetic_energy_and_motion": "O 65%, Mg 35%; stretches Mg–O"}, {"frequency_cm-1": 413, "symmetry": "B1u", "allowed_in": "infrared", "gruneisen_parameter": 1.95, "slope_cm-1_per_GPa": 4.7, "kinetic_energy_and_motion": "Mg 54%, O 44%; stretches Mg–O"}, {"frequency_cm-1": 414, "symmetry": "B3g", "allowed_in": "Raman", "gruneisen_parameter": 1.59, "slope_cm-1_per_GPa": 3.8, "kinetic_energy_and_motion": "Mg 64%, O 36%"}, {"frequency_cm-1": 414, "symmetry": "B3u", "allowed_in": "infrared", "gruneisen_parameter": 2.07, "slope_cm-1_per_GPa": 5.0, "kinetic_energy_and_motion": "O 53%, Mg 44%"}, {"frequency_cm-1": 416, "symmetry": "B2u", "allowed_in": "infrared", "gruneisen_parameter": 1.57, "slope_cm-1_per_GPa": 3.8, "kinetic_energy_and_motion": "Mg 94%"}, {"frequency_cm-1": 417, "symmetry": "Ag", "allowed_in": "Raman", "gruneisen_parameter": 1.5, "slope_cm-1_per_GPa": 3.6, "kinetic_energy_and_motion": "Mg 75%, O 25%"}, {"frequency_cm-1": 419, "symmetry": "B2g", "allowed_in": "Raman", "gruneisen_parameter": 2.27, "slope_cm-1_per_GPa": 5.6, "kinetic_energy_and_motion": "O 71%, Mg 29%; stretches Mg–O"}, {"frequency_cm-1": 420, "symmetry": "B3g", "allowed_in": "Raman", "gruneisen_parameter": 2.17, "slope_cm-1_per_GPa": 5.3, "kinetic_energy_and_motion": "O 67%, Mg 33%; stretches Mg–O"}, {"frequency_cm-1": 420, "symmetry": "B1g", "allowed_in": "Raman", "gruneisen_parameter": 2.26, "slope_cm-1_per_GPa": 5.6, "kinetic_energy_and_motion": "O 72%, Mg 28%; stretches Mg–O"}, {"frequency_cm-1": 421, "symmetry": "B1u", "allowed_in": "infrared", "gruneisen_parameter": 1.89, "slope_cm-1_per_GPa": 4.6, "kinetic_energy_and_motion": "Mg 65%, O 34%; stretches Mg–O"}, {"frequency_cm-1": 421, "symmetry": "B3u", "allowed_in": "infrared", "gruneisen_parameter": 1.9, "slope_cm-1_per_GPa": 4.7, "kinetic_energy_and_motion": "Mg 66%, O 34%; stretches Mg–O"}, {"frequency_cm-1": 422, "symmetry": "B3g", "allowed_in": "Raman", "gruneisen_parameter": 2.2, "slope_cm-1_per_GPa": 5.4, "kinetic_energy_and_motion": "O 70%, Mg 30%; stretches Mg–O"}, {"frequency_cm-1": 423, "symmetry": "B2u", "allowed_in": "infrared", "gruneisen_parameter": 2.17, "slope_cm-1_per_GPa": 5.4, "kinetic_energy_and_motion": "O 63%, Mg 36%; stretches Mg–O"}, {"frequency_cm-1": 436, "symmetry": "B1u", "allowed_in": "infrared", "gruneisen_parameter": 1.77, "slope_cm-1_per_GPa": 4.5, "kinetic_energy_and_motion": "O 93%; stretches Mg–O"}, {"frequency_cm-1": 441, "symmetry": "B2u", "allowed_in": "infrared", "gruneisen_parameter": 1.73, "slope_cm-1_per_GPa": 4.5, "kinetic_energy_and_motion": "O 96%; stretches Mg–O"}, {"frequency_cm-1": 443, "symmetry": "B3u", "allowed_in": "infrared", "gruneisen_parameter": 2.08, "slope_cm-1_per_GPa": 5.4, "kinetic_energy_and_motion": "O 85%; stretches Mg–O"}, {"frequency_cm-1": 443, "symmetry": "B1u", "allowed_in": "infrared", "gruneisen_parameter": 2.08, "slope_cm-1_per_GPa": 5.4, "kinetic_energy_and_motion": "O 86%; stretches Mg–O"}, {"frequency_cm-1": 447, "symmetry": "B2u", "allowed_in": "infrared", "gruneisen_parameter": 2.09, "slope_cm-1_per_GPa": 5.5, "kinetic_energy_and_motion": "O 84%; stretches Mg–O"}, {"frequency_cm-1": 447, "symmetry": "B3u", "allowed_in": "infrared", "gruneisen_parameter": 2.05, "slope_cm-1_per_GPa": 5.4, "kinetic_energy_and_motion": "O 84%, Mg 16%; stretches Mg–O"}, {"frequency_cm-1": 448, "symmetry": "Ag", "allowed_in": "Raman", "gruneisen_parameter": 1.55, "slope_cm-1_per_GPa": 4.1, "kinetic_energy_and_motion": "O 99%"}, {"frequency_cm-1": 450, "symmetry": "B3u", "allowed_in": "infrared", "gruneisen_parameter": 1.95, "slope_cm-1_per_GPa": 5.2, "kinetic_energy_and_motion": "O 91%"}, {"frequency_cm-1": 450, "symmetry": "Ag", "allowed_in": "Raman", "gruneisen_parameter": 1.55, "slope_cm-1_per_GPa": 4.1, "kinetic_energy_and_motion": "O 100%"}, {"frequency_cm-1": 452, "symmetry": "B2u", "allowed_in": "infrared", "gruneisen_parameter": 1.8, "slope_cm-1_per_GPa": 4.8, "kinetic_energy_and_motion": "O 86%; stretches Mg–O"}, {"frequency_cm-1": 453, "symmetry": "B1u", "allowed_in": "infrared", "gruneisen_parameter": 1.8, "slope_cm-1_per_GPa": 4.8, "kinetic_energy_and_motion": "O 89%; stretches Mg–O"}, {"frequency_cm-1": 456, "symmetry": "B1g", "allowed_in": "Raman", "gruneisen_parameter": 1.94, "slope_cm-1_per_GPa": 5.2, "kinetic_energy_and_motion": "O 88%; stretches Mg–O"}, {"frequency_cm-1": 456, "symmetry": "B2g", "allowed_in": "Raman", "gruneisen_parameter": 1.94, "slope_cm-1_per_GPa": 5.2, "kinetic_energy_and_motion": "O 88%; stretches Mg–O"}, {"frequency_cm-1": 461, "symmetry": "Au", "allowed_in": "neither Raman nor infrared", "gruneisen_parameter": 1.88, "slope_cm-1_per_GPa": 5.1, "kinetic_energy_and_motion": "O 91%; stretches Mg–O"}, {"frequency_cm-1": 492, "symmetry": "B3u", "allowed_in": "infrared", "gruneisen_parameter": 1.59, "slope_cm-1_per_GPa": 4.6, "kinetic_energy_and_motion": "O 97%; stretches Mg–O"}, {"frequency_cm-1": 494, "symmetry": "B1u", "allowed_in": "infrared", "gruneisen_parameter": 1.59, "slope_cm-1_per_GPa": 4.6, "kinetic_energy_and_motion": "O 97%; stretches Mg–O"}, {"frequency_cm-1": 496, "symmetry": "B2u", "allowed_in": "infrared", "gruneisen_parameter": 1.6, "slope_cm-1_per_GPa": 4.6, "kinetic_energy_and_motion": "O 97%; stretches Mg–O"}, {"frequency_cm-1": 496, "symmetry": "B3u", "allowed_in": "infrared", "gruneisen_parameter": 1.57, "slope_cm-1_per_GPa": 4.6, "kinetic_energy_and_motion": "O 98%; stretches Mg–O"}, {"frequency_cm-1": 500, "symmetry": "B3g", "allowed_in": "Raman", "gruneisen_parameter": 1.49, "slope_cm-1_per_GPa": 4.4, "kinetic_energy_and_motion": "O 99%; stretches Mg–O"}, {"frequency_cm-1": 500, "symmetry": "B1g", "allowed_in": "Raman", "gruneisen_parameter": 1.49, "slope_cm-1_per_GPa": 4.4, "kinetic_energy_and_motion": "O 99%; stretches Mg–O"}, {"frequency_cm-1": 501, "symmetry": "B2g", "allowed_in": "Raman", "gruneisen_parameter": 1.49, "slope_cm-1_per_GPa": 4.4, "kinetic_energy_and_motion": "O 99%; stretches Mg–O"}, {"frequency_cm-1": 502, "symmetry": "B3g", "allowed_in": "Raman", "gruneisen_parameter": 1.49, "slope_cm-1_per_GPa": 4.4, "kinetic_energy_and_motion": "O 98%; stretches Mg–O"}, {"frequency_cm-1": 545, "symmetry": "B2u", "allowed_in": "infrared", "gruneisen_parameter": 1.2, "slope_cm-1_per_GPa": 3.9, "kinetic_energy_and_motion": "O 99%"}, {"frequency_cm-1": 548, "symmetry": "B1u", "allowed_in": "infrared", "gruneisen_parameter": 1.15, "slope_cm-1_per_GPa": 3.7, "kinetic_energy_and_motion": "O 100%"}, {"frequency_cm-1": 548, "symmetry": "B3u", "allowed_in": "infrared", "gruneisen_parameter": 1.15, "slope_cm-1_per_GPa": 3.7, "kinetic_energy_and_motion": "O 100%"}, {"frequency_cm-1": 566, "symmetry": "B1u", "allowed_in": "infrared", "gruneisen_parameter": 1.01, "slope_cm-1_per_GPa": 3.3, "kinetic_energy_and_motion": "O 84%; stretches Mg–O"}, {"frequency_cm-1": 578, "symmetry": "B2u", "allowed_in": "infrared", "gruneisen_parameter": 1.0, "slope_cm-1_per_GPa": 3.4, "kinetic_energy_and_motion": "O 80%, Mg 18%"}, {"frequency_cm-1": 587, "symmetry": "B3g", "allowed_in": "Raman", "gruneisen_parameter": 0.95, "slope_cm-1_per_GPa": 3.3, "kinetic_energy_and_motion": "O 70%, Mg 30%"}, {"frequency_cm-1": 596, "symmetry": "Ag", "allowed_in": "Raman", "gruneisen_parameter": 1.03, "slope_cm-1_per_GPa": 3.6, "kinetic_energy_and_motion": "O 77%, Mg 23%"}, {"frequency_cm-1": 606, "symmetry": "B2u", "allowed_in": "infrared", "gruneisen_parameter": 0.88, "slope_cm-1_per_GPa": 3.1, "kinetic_energy_and_motion": "O 73%, Mg 25%"}, {"frequency_cm-1": 613, "symmetry": "B1u", "allowed_in": "infrared", "gruneisen_parameter": 0.89, "slope_cm-1_per_GPa": 3.2, "kinetic_energy_and_motion": "O 70%, Mg 29%"}, {"frequency_cm-1": 626, "symmetry": "Ag", "allowed_in": "Raman", "gruneisen_parameter": 0.89, "slope_cm-1_per_GPa": 3.3, "kinetic_energy_and_motion": "O 71%, Mg 29%"}, {"frequency_cm-1": 629, "symmetry": "Ag", "allowed_in": "Raman", "gruneisen_parameter": 0.89, "slope_cm-1_per_GPa": 3.3, "kinetic_energy_and_motion": "O 72%, Mg 28%"}], "bulk_modulus_GPa": 171, "percent_change_of_axes_for_1_percent_of_volume": {"a": 0.33, "b": 0.33, "c": 0.34}}, "ground_state": {"method": "r²SCAN+U", "program": "dft", "energy_above_hull_meV_per_atom": 6, "magnetic_order": "antiferromagnetic"}, "notes_on_the_results": {"notes": ["A separate calculation of its harmonic spectrum, by frozen waves, found no imaginary mode at its own wavevectors."]}, "run_times": {"this_property": ["r²SCAN+U relaxation in a fixed cell, 6 runs (64 atoms, 90 k-points, spin-polarised): from 80 s (4 steps) to 2.8 min (3 steps) on 16 vCPUs, summing to 12 min.", "r²SCAN+U finite-difference Γ-point phonons with their ground state, 3 runs (64 atoms, 3×3×3 k-mesh, spin-polarised): 23 to 42 min each on 16 vCPUs (Intel Xeon), summing to 94 min.", "Together these used 28 vCPU-hours."]}}